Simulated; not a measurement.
{"formula": "La3IrAl3Sn2", "space_group": "P-62m", "property": "Mössbauer parameters", "of": {"nucleus": "193Ir"}, "method": {"name": "r²SCAN", "program": "dft", "known_error": "These runs use's own PAW data, which differ from the ground state's."}, "notes": ["Spin–orbit coupling is left out, which can move the gradients at and beside Ir and Sn. In our tests it moved some heavy elements' by next to nothing, and Bi's in Bi₂Se₃ by over half."], "structure": {"cell": {"a": 7.572, "c": 4.492}, "sites": [["La", "3f", 0.3941, 0, 0], ["Ir", "1a", 0, 0, 0], ["Al", "3g", 0.7906, 0, 0.5], ["Sn", "2d", "1/3", "2/3", 0.5]], "relaxed_in": "r²SCAN", "starting_structure": "a calculated one from the Alexandria database"}, "values": {"sites": {"Ir": {"isomer_shift_mm_per_s": 0.71, "quadrupole_splitting_mm_per_s": 0.33, "Vzz_1e21_V_per_m2": 2.14, "asymmetry": 0, "Vzz_axis": "along c"}}}, "ground_state": {"method": "r²SCAN", "program": "dft", "energy_above_hull_meV_per_atom": 105, "magnetic_order": "none"}, "notes_on_the_results": {"notes": ["The parameters are for atoms at rest. Velocities are for the γ ray of 73 keV. The splitting has the sign of eQVzz, for the ground level's tabulated quadrupole moment Q of +751 mb (Stone, IAEA, INDC(NDS)-0833, 2021).", "By Löwdin's projections in the DFT code, Ir's d orbitals hold 8.00 electrons, and dxy + dx²−y² − (dxz + dyz)/2 − dz² is +0.18, with z along the axis of Vzz. These counts move charge from anions to cations, so they compare only between sites with like neighbours, and to about 0.03 electron. A positive imbalance makes Vzz more positive, but uneven p orbitals, which aren't counted, often outweigh it.", "The isomer shift is against Ir metal, from the density at the nucleus by a straight line that is fitted to the measured shifts of 7 sites. So few sites make the known error itself unsure, and five of them are complex ions, which we calculated in salts of our own choice."]}, "run_times": {"this_property": ["r²SCAN single point with electric field gradients (9 atoms, 2,178 k-points): 2.5 min on 4 vCPUs (Intel Xeon).", "r²SCAN single point with electric field gradients on a coarser k-mesh as a check (9 atoms, 1,134 k-points): 36 s on 4 vCPUs (Intel Xeon).", "r²SCAN single point (9 atoms, 539 k-points): 21 s on 4 vCPUs (AMD EPYC).", "Together these used 14 vCPU-minutes."]}}